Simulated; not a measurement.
{"formula": "C13H14N2O4S2", "space_group": "P2_1", "property": "spin–orbit splittings at the band edges", "method": {"name": "r²SCAN with spin–orbit coupling", "program": "dft", "known_error": "In our tests on 11 semiconductors with no atom heavier than tellurium, r²SCAN's split-off energies were typically 5% under the measured ones (in Carrier and Wei, arXiv:cond-mat/0403409), while its gaps are usually too narrow, and its spin splittings have had only one test against measurement (Sakano et al., arXiv:1205.3005)."}, "notes": ["The bands, and so the gap, were made self-consistent with spin–orbit coupling, with no atom moved.", "Coordinates of k are in the reciprocal axes of the conventional cell.", "The remaining notes are on the crystal's structure and ground state.", "In a crystal of molecules, the gap in r²SCAN+rVV10 was typically 35 to 45% narrower than by G₀W₀ in our tests."], "values": {"r²SCAN_gap_without_the_coupling_eV": 4.15, "r²SCAN_gap_with_the_coupling_eV": 4.15, "valence_top_at": "near k = (0.5, 0.48, 0)", "conduction_bottom_at": "near k = (0.24, 0, 0.48)", "valence_spin_splitting_meV": 0, "conduction_spin_splitting_meV": 0, "conduction_spin_splitting_coefficient_α_eV_Å": "under 0.05"}, "structure": {"cell": {"a": 10.647, "b": 5, "c": 12.613, "beta": 91.15}, "sites": [["C", "2a", 0.0144, 0, 0.3488], ["C", "2a", 0.0262, 0.7213, 0.7096], ["C", "2a", 0.0729, 0.3589, 0.5917], ["C", "2a", 0.1145, 0.783, 0.1519], ["C", "2a", 0.1474, 0.6388, 0.0627], ["C", "2a", 0.1493, 0.9131, 0.3455], ["C", "2a", 0.1509, 0.8014, 0.7097], ["C", "2a", 0.1826, 0.757, 0.2471], ["C", "2a", 0.1979, 0.4376, 0.5897], ["C", "2a", 0.2356, 0.6595, 0.649], ["C", "2a", 0.2493, 0.465, 0.0689], ["C", "2a", 0.2843, 0.5806, 0.2514], ["C", "2a", 0.3181, 0.4342, 0.163], ["H", "2a", 0.0404, 0.3327, 0.2439], ["H", "2a", 0.0327, 0.9107, 0.1473], ["H", "2a", 0.0424, 0.1854, 0.5467], ["H", "2a", 0.0942, 0.6612, -0.011], ["H", "2a", 0.1735, 0.7929, 0.4154], ["H", "2a", 0.1816, 0.9727, 0.7559], ["H", "2a", 0.2105, 0.0899, 0.3491], ["H", "2a", 0.2652, 0.3251, 0.544], ["H", "2a", 0.3374, 0.5553, 0.3252], ["H", "2a", 0.3661, 0.6814, 0.8833], ["H", "2a", 0.3965, 0.2972, 0.1683], ["H", "2a", 0.4641, 0.4026, 0.7239], ["H", "2a", 0.4819, 0.5025, 0.94], ["H", "2a", 0.5023, 0.4219, 0.5923], ["O", "2a", 0.1894, 0.2813, 0.8828], ["O", "2a", 0.3644, 0.0597, 0.9832], ["O", "2a", 0.409, 0.9517, 0.7349], ["O", "2a", 0.415, 0.8804, 0.5409], ["N", "2a", 0.3998, 0.4929, 0.8963], ["N", "2a", 0.4854, 0.5216, 0.6611], ["S", "2a", 0.297, 0.3003, 0.953], ["S", "2a", 0.3922, 0.7744, 0.6455]], "relaxed_in": "r²SCAN+rVV10", "starting_structure": "a measured one from the Crystallography Open Database"}, "ground_state": {"method": "r²SCAN+rVV10", "program": "dft", "energy_above_hull_meV_per_atom": 219, "magnetic_order": "none"}, "notes_on_the_results": {"notes": ["Without the coupling, neither edge is a threefold level that lies clear of the other bands, so no split-off energy is given.", "Spins at the valence edge: the band's two branches lie within 1 meV of each other. The edge lies 0.026 Å⁻¹ from the zone-boundary point k = (0.5, 0.5, 0), where time reversal makes them meet, and 1.4 meV higher than the band there. That is more than the splitting, so the edge has been moved by something else, and no linear coefficient describes it.", "Spins at the conduction edge: the band's two branches lie within 1 meV of each other. Near the zone-boundary point k = (0, 0, 0.5) they have no splitting that is linear in k, or one with a coefficient under 0.05 eV Å."]}, "run_times": {"this_property": ["r²SCAN single point, 2 runs (70 atoms): 15 s (16 k-points) and 19 s (72 k-points) on 16 vCPUs.", "r²SCAN single point with band energies, 4 runs (70 atoms, 16 k-points): from 26 s (bands at 30 k-points) to 78 s (bands at 64 k-points) on 16 vCPUs, summing to 3.5 min.", "r²SCAN+SOC single point with band energies (70 atoms, 16 k-points, with a search for the band edges over many further k-points): 2.4 min on 16 vCPUs (AMD EPYC).", "Together these used 1.7 vCPU-hours."]}}